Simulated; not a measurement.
{"formula": "La2Co2Ge2N", "space_group": "C2/m", "property": "Bader charges", "method": {"name": "r²SCAN, with Bader's analysis of the density", "program": "our DFT code", "known_error": "In our tests on over 100 crystals, our DFT code's and VASP's mean charges of an element differed by 0.01 e in the median, and by about 0.3 e at most, in perchlorates, where our DFT code's match a calculation with all the electrons."}, "notes": ["A Bader charge is not an oxidation state: in a salt it's usually smaller, and in an alloy it also counts how the atoms share the space.", "Our own script averages the atoms' charges, and gives any maximum of the density on a bond between two like atoms of a non-metal or metalloid to those atoms.", "Electrons between the atoms, as in an electride, count as an atom's unless the density has a maximum there.", "The remaining notes are on the crystal's structure and ground state.", "A non-collinear magnetic order, of which none was calculated, may be lower.", "r²SCAN can give a metal moments that are too large, or that the real one lacks, and can choose the wrong order."], "caution": "The crystal's structure or ground state is in some doubt; see the notes after the results.", "structure": {"cell": {"a": 11.266, "b": 4.009, "c": 7.102, "beta": 127.53}, "sites": [["La", "4i", 0.4478, 0, 0.7152], ["Co", "4i", 0.1872, 0, 0.0782], ["Ge", "4i", 0.1777, 0, 0.7328], ["N", "2a", 0, 0, 0]], "relaxed_in": "r²SCAN", "starting_structure": "a calculated one from the Alexandria database"}, "values": {"mean_charges_e": {"La": 1.54, "Co": 0.0, "Ge": -0.8, "N": -1.48}, "mean_basin_volumes_Å3": {"La": 21.4, "Co": 13.7, "Ge": 22.4, "N": 12.2}}, "ground_state": {"method": "r²SCAN", "program": "our DFT code", "energy_above_hull_meV_per_atom": 58, "magnetic_order": "ferromagnetic", "kind_of_order_is_decided_in_this_method": false}, "notes_on_the_results": {"notes": ["The remaining notes are on the crystal's structure and ground state.", "The magnetic order is undecided, since the lowest states are too close to rank with confidence."]}, "run_times": {"this_property": ["Our DFT code, r²SCAN single point with Bader charges (7 atoms, 768 k-points, spin-polarised): 46 s on 16 vCPUs (AMD EPYC)."]}}